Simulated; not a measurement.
{"material": "amorphous Al₀.₈Ta₀.₂O₁.₇ on 4H-SiC", "family": "amorphous insulators on GaN and silicon carbide", "design": {"channel": "4H-SiC", "host": "Al", "guest": "Ta", "share": 0.2, "nitrogen": 0}, "what": "one periodic stack of amorphous Al₀.₈Ta₀.₂O₁.₇ and 4H-SiC(0001), with two interfaces", "formula": "Al32Ta8C120H24O80Si120", "method": "Quenched from the melt with the learned potential PET-MAD, and partly relaxed in r²SCAN with the channel's inner planes held. The barriers use this stack's line-up, HSE06 edges for the channel, and dielectric-dependent PBE0 edges for the vibrating glass. The channel is two mirrored halves, whose backs are capped with hydrogen and face each other across a gap.", "check_against_measurements": {"summary": "Barriers for holes were compared with 18 photoemission values from three groups, mostly of simple oxides on GaN. A change of insulator within one group's values was 0.63 eV off, against 1.03 eV for predicting no change, but among the metal oxides alone it was hardly better than predicting no change. Barriers for electrons failed the same check (1.6 eV off, no better than no change), and oxynitrides, the interface's own dipole and the other properties are unchecked.", "properties": {"barrier for holes": {"bar": "missed, with an error in a change of 0.63 eV, where 0.5 was allowed and predicting no change gives 1.03", "least_change_taken_as_resolved": "0.65 eV"}}, "failed": {"barrier for electrons": "an error in a change of 1.63 eV, against a bar of 0.50 and 1.60 for predicting no change"}}, "known_limit": "Against 12 measured cases on GaN and SiC, ten of this method's conduction edges were within about 0.8 eV, as often high as low. MgO's was about 3 eV too low, and that of an oxide of Al and Ti 1.5 eV too high. So a change in the barrier for electrons between insulators was no better than predicting none.", "caveats": ["By our own rule, a cell is partly crystallised if its cations' strongest Bragg peak is over half a perfect crystal's. Glassy ones have 0.15 to 0.4 of it, and some lie between.", "The hybrid's gaps of these glasses can miss those of real films by about 2 eV either way. Silica's is 9.9 eV against a measured 8.9 (Afanas'ev and Stesmans, 2000), and MgO's barriers on GaN are 2.3 eV for holes and 0.1 for electrons, against a measured 1.2 and 2.8 (Supardan and colleagues, 2019)."], "against_photoemission": "This very pair wasn't compared. In the check's Al₂O₃ on 4H-SiC, the insulator's conduction edge over the channel's valence edge is 0.82 eV below one group's measured value, and the barrier for holes is 0.71 eV above one group's measured value. This design may miss by another amount.", "quench_ps": 13.8, "partly_crystallised": false, "strongest_bragg_peak_of_the_cations": 0.311, "barriers_ev": {"electrons": 2.406, "holes": 1.551}, "r2scan_gap_at_one_k_point_ev": 1.973, "largest_force_left_ev_angstrom": 0.096, "structure_from_learned_potential": {"lattice_angstrom": [[9.228, 5.328, 0.0], [-9.228, 5.328, 0.0], [0.0, 0.0, 45.279]], "sites_fractional": [["Si", 0.997, 0.5004, 0.605], ["Si", 0.1667, 0.8443, 0.6075], ["Si", 0.9938, 0.9977, 0.605], ["Si", 0.1656, 0.3406, 0.6056], ["Si", 0.3354, 0.6737, 0.605], ["Si", 0.3375, 0.1709, 0.6067], ["Si", 0.4955, 0.5014, 0.6063], ["Si", 0.6654, 0.8396, 0.6048], ["Si", 0.5016, 0.0038, 0.6032], ["Si", 0.6686, 0.3418, 0.605], ["Si", 0.8378, 0.6699, 0.6049], ["Si", 0.8335, 0.1696, 0.6042], ["C", 0.1658, 0.6725, 0.5936], ["C", 0.3336, 0.0045, 0.5917], ["C", 0.1667, 0.1697, 0.5941], ["C", 0.3329, 0.5046, 0.5916], ["C", 0.4996, 0.8361, 0.59], ["C", 0.4993, 0.3375, 0.5917], ["C", 0.6659, 0.6689, 0.5934], ["C", 0.8321, 0.0029, 0.5903], ["C", 0.668, 0.1732, 0.5915], ["C", 0.834, 0.5032, 0.5904], ["C", 0.001, 0.837, 0.5907], ["C", 0.0001, 0.3363, 0.5907], ["Si", 0.1664, 0.6682, 0.5504], ["Si", 0.3327, 0.0006, 0.5498], ["Si", 0.1667, 0.1671, 0.5505], ["Si", 0.3334, 0.5008, 0.5497], ["Si", 0.4998, 0.8334, 0.549], ["Si", 0.4997, 0.334, 0.5498], ["Si", 0.6663, 0.6667, 0.5503], ["Si", 0.8331, 0.0003, 0.5492], ["Si", 0.6671, 0.1682, 0.5496], ["Si", 0.8334, 0.5004, 0.5492], ["Si", 0.0004, 0.8338, 0.5495], ["Si", 0.0001, 0.3338, 0.5494], ["C", 0.1667, 0.5, 0.5358], ["C", 0.3333, 0.8333, 0.5358], ["C", 0.1667, 1.0, 0.5358], ["C", 0.3333, 0.3333, 0.5358], ["C", 0.5, 0.6667, 0.5358], ["C", 0.5, 0.1667, 0.5358], ["C", 0.6667, 0.5, 0.5358], ["C", 0.8333, 0.8333, 0.5358], ["C", 0.6667, 1.0, 0.5358], ["C", 0.8333, 0.3333, 0.5358], ["C", 0.0, 0.6667, 0.5358], ["C", 0.0, 0.1667, 0.5358], ["Si", 0.1667, 0.5, 0.494], ["Si", 0.3333, 0.8333, 0.494], ["Si", 0.1667, 1.0, 0.494], ["Si", 0.3333, 0.3333, 0.494], ["Si", 0.5, 0.6667, 0.494], ["Si", 0.5, 0.1667, 0.494], ["Si", 0.6667, 0.5, 0.494], ["Si", 0.8333, 0.8333, 0.494], ["Si", 0.6667, 1.0, 0.494], ["Si", 0.8333, 0.3333, 0.494], ["Si", 0.0, 0.6667, 0.494], ["Si", 0.0, 0.1667, 0.494], ["C", 0.1667, 0.6667, 0.4801], ["C", 0.3333, 0.0, 0.4801], ["C", 0.1667, 0.1667, 0.4801], ["C", 0.3333, 0.5, 0.4801], ["C", 0.5, 0.8333, 0.4801], ["C", 0.5, 0.3333, 0.4801], ["C", 0.6667, 0.6667, 0.4801], ["C", 0.8333, 0.0, 0.4801], ["C", 0.6667, 0.1667, 0.4801], ["C", 0.8333, 0.5, 0.4801], ["C", 0.0, 0.8333, 0.4801], ["C", 0.0, 0.3333, 0.4801], ["Si", 0.1667, 0.6667, 0.4384], ["Si", 0.3333, 0.0, 0.4384], ["Si", 0.1667, 0.1667, 0.4384], ["Si", 0.3333, 0.5, 0.4384], ["Si", 0.5, 0.8333, 0.4384], ["Si", 0.5, 0.3333, 0.4384], ["Si", 0.6667, 0.6667, 0.4384], ["Si", 0.8333, 0.0, 0.4384], ["Si", 0.6667, 0.1667, 0.4384], ["Si", 0.8333, 0.5, 0.4384], ["Si", 0.0, 0.8333, 0.4384], ["Si", 0.0, 0.3333, 0.4384], ["C", 1.0, 0.5, 0.4246], ["C", 0.1667, 0.8333, 0.4246], ["C", 0.0, 0.0, 0.4246], ["C", 0.1667, 0.3333, 0.4246], ["C", 0.3333, 0.6667, 0.4246], ["C", 0.3333, 0.1667, 0.4246], ["C", 0.5, 0.5, 0.4246], ["C", 0.6667, 0.8333, 0.4246], ["C", 0.5, 1.0, 0.4246], ["C", 0.6667, 0.3333, 0.4246], ["C", 0.8333, 0.6667, 0.4246], ["C", 0.8333, 0.1667, 0.4246], ["Si", 1.0, 0.5, 0.3828], ["Si", 0.1667, 0.8333, 0.3828], ["Si", 0.0, 0.0, 0.3828], ["Si", 0.1667, 0.3333, 0.3828], ["Si", 0.3333, 0.6667, 0.3828], ["Si", 0.3333, 0.1667, 0.3828], ["Si", 0.5, 0.5, 0.3828], ["Si", 0.6667, 0.8333, 0.3828], ["Si", 0.5, 1.0, 0.3828], ["Si", 0.6667, 0.3333, 0.3828], ["Si", 0.8333, 0.6667, 0.3828], ["Si", 0.8333, 0.1667, 0.3828], ["C", 0.1667, 0.6667, 0.3689], ["C", 0.3333, 0.0, 0.3689], ["C", 0.1667, 0.1667, 0.3689], ["C", 0.3333, 0.5, 0.3689], ["C", 0.5, 0.8333, 0.3689], ["C", 0.5, 0.3333, 0.3689], ["C", 0.6667, 0.6667, 0.3689], ["C", 0.8333, 0.0, 0.3689], ["C", 0.6667, 0.1667, 0.3689], ["C", 0.8333, 0.5, 0.3689], ["C", 0.0, 0.8333, 0.3689], ["C", 0.0, 0.3333, 0.3689], ["H", 0.1667, 0.6667, 0.3452], ["H", 0.3333, 0.0, 0.3452], ["H", 0.1667, 0.1667, 0.3452], ["H", 0.3333, 0.5, 0.3452], ["H", 0.5, 0.8333, 0.3452], ["H", 0.5, 0.3333, 0.3452], ["H", 0.6667, 0.6667, 0.3452], ["H", 0.8333, 0.0, 0.3452], ["H", 0.6667, 0.1667, 0.3452], ["H", 0.8333, 0.5, 0.3452], ["H", 0.0, 0.8333, 0.3452], ["H", 0.0, 0.3333, 0.3452], ["Si", 0.0028, 0.5082, 0.999], ["Si", 0.1698, 0.8383, 0.0014], ["Si", 0.0062, 0.0073, 0.9993], ["Si", 0.1752, 0.3362, 0.9975], ["Si", 0.3351, 0.6675, 0.9989], ["Si", 0.3421, 0.1716, 0.0018], ["Si", 0.5058, 0.5052, 0.9999], ["Si", 0.6621, 0.8385, 0.9983], ["Si", 0.4982, 0.0008, 0.9999], ["Si", 0.6712, 0.3445, 0.9984], ["Si", 0.8369, 0.6719, 0.0002], ["Si", 0.8349, 0.1691, 0.0063], ["C", 0.1701, 0.6689, 0.0139], ["C", 0.3365, 0.0035, 0.015], ["C", 0.1722, 0.1726, 0.0138], ["C", 0.3352, 0.5018, 0.0128], ["C", 0.4976, 0.8349, 0.0141], ["C", 0.5055, 0.3388, 0.0146], ["C", 0.6706, 0.6746, 0.0132], ["C", 0.8349, 0.0019, 0.013], ["C", 0.6681, 0.1717, 0.0121], ["C", 0.837, 0.505, 0.0142], ["C", 0.0013, 0.8386, 0.014], ["C", 0.0051, 0.3375, 0.0109], ["Si", 0.1675, 0.6672, 0.0555], ["Si", 0.3337, 0.0, 0.0561], ["Si", 0.1681, 0.1682, 0.0555], ["Si", 0.3336, 0.4999, 0.0551], ["Si", 0.4986, 0.8327, 0.0555], ["Si", 0.5013, 0.3348, 0.0558], ["Si", 0.6673, 0.6681, 0.0552], ["Si", 0.8333, 0.9993, 0.0558], ["Si", 0.6663, 0.1676, 0.0557], ["Si", 0.8338, 0.5013, 0.0556], ["Si", 0.9999, 0.8341, 0.0556], ["Si", 0.0017, 0.3346, 0.0555], ["C", 0.1667, 0.5, 0.0694], ["C", 0.3333, 0.8333, 0.0694], ["C", 0.1667, 1.0, 0.0694], ["C", 0.3333, 0.3333, 0.0694], ["C", 0.5, 0.6667, 0.0694], ["C", 0.5, 0.1667, 0.0694], ["C", 0.6667, 0.5, 0.0694], ["C", 0.8333, 0.8333, 0.0694], ["C", 0.6667, 1.0, 0.0694], ["C", 0.8333, 0.3333, 0.0694], ["C", 0.0, 0.6667, 0.0694], ["C", 0.0, 0.1667, 0.0694], ["Si", 0.1667, 0.5, 0.1112], ["Si", 0.3333, 0.8333, 0.1112], ["Si", 0.1667, 1.0, 0.1112], ["Si", 0.3333, 0.3333, 0.1112], ["Si", 0.5, 0.6667, 0.1112], ["Si", 0.5, 0.1667, 0.1112], ["Si", 0.6667, 0.5, 0.1112], ["Si", 0.8333, 0.8333, 0.1112], ["Si", 0.6667, 1.0, 0.1112], ["Si", 0.8333, 0.3333, 0.1112], ["Si", 0.0, 0.6667, 0.1112], ["Si", 0.0, 0.1667, 0.1112], ["C", 0.1667, 0.6667, 0.1251], ["C", 0.3333, 0.0, 0.1251], ["C", 0.1667, 0.1667, 0.1251], ["C", 0.3333, 0.5, 0.1251], ["C", 0.5, 0.8333, 0.1251], ["C", 0.5, 0.3333, 0.1251], ["C", 0.6667, 0.6667, 0.1251], ["C", 0.8333, 0.0, 0.1251], ["C", 0.6667, 0.1667, 0.1251], ["C", 0.8333, 0.5, 0.1251], ["C", 0.0, 0.8333, 0.1251], ["C", 0.0, 0.3333, 0.1251], ["Si", 0.1667, 0.6667, 0.1668], ["Si", 0.3333, 0.0, 0.1668], ["Si", 0.1667, 0.1667, 0.1668], ["Si", 0.3333, 0.5, 0.1668], ["Si", 0.5, 0.8333, 0.1668], ["Si", 0.5, 0.3333, 0.1668], ["Si", 0.6667, 0.6667, 0.1668], ["Si", 0.8333, 0.0, 0.1668], ["Si", 0.6667, 0.1667, 0.1668], ["Si", 0.8333, 0.5, 0.1668], ["Si", 0.0, 0.8333, 0.1668], ["Si", 0.0, 0.3333, 0.1668], ["C", 1.0, 0.5, 0.1806], ["C", 0.1667, 0.8333, 0.1806], ["C", 0.0, 0.0, 0.1806], ["C", 0.1667, 0.3333, 0.1806], ["C", 0.3333, 0.6667, 0.1806], ["C", 0.3333, 0.1667, 0.1806], ["C", 0.5, 0.5, 0.1806], ["C", 0.6667, 0.8333, 0.1806], ["C", 0.5, 1.0, 0.1806], ["C", 0.6667, 0.3333, 0.1806], ["C", 0.8333, 0.6667, 0.1806], ["C", 0.8333, 0.1667, 0.1806], ["Si", 1.0, 0.5, 0.2224], ["Si", 0.1667, 0.8333, 0.2224], ["Si", 0.0, 0.0, 0.2224], ["Si", 0.1667, 0.3333, 0.2224], ["Si", 0.3333, 0.6667, 0.2224], ["Si", 0.3333, 0.1667, 0.2224], ["Si", 0.5, 0.5, 0.2224], ["Si", 0.6667, 0.8333, 0.2224], ["Si", 0.5, 1.0, 0.2224], ["Si", 0.6667, 0.3333, 0.2224], ["Si", 0.8333, 0.6667, 0.2224], ["Si", 0.8333, 0.1667, 0.2224], ["C", 0.1667, 0.6667, 0.2364], ["C", 0.3333, 0.0, 0.2364], ["C", 0.1667, 0.1667, 0.2364], ["C", 0.3333, 0.5, 0.2364], ["C", 0.5, 0.8333, 0.2364], ["C", 0.5, 0.3333, 0.2364], ["C", 0.6667, 0.6667, 0.2364], ["C", 0.8333, 0.0, 0.2364], ["C", 0.6667, 0.1667, 0.2364], ["C", 0.8333, 0.5, 0.2364], ["C", 0.0, 0.8333, 0.2364], ["C", 0.0, 0.3333, 0.2364], ["H", 0.1667, 0.6667, 0.26], ["H", 0.3333, 0.0, 0.26], ["H", 0.1667, 0.1667, 0.26], ["H", 0.3333, 0.5, 0.26], ["H", 0.5, 0.8333, 0.26], ["H", 0.5, 0.3333, 0.26], ["H", 0.6667, 0.6667, 0.26], ["H", 0.8333, 0.0, 0.26], ["H", 0.6667, 0.1667, 0.26], ["H", 0.8333, 0.5, 0.26], ["H", 0.0, 0.8333, 0.26], ["H", 0.0, 0.3333, 0.26], ["O", 0.1315, 0.4551, 0.6909], ["O", 0.6301, 0.2181, 0.7492], ["O", 0.2856, 0.9301, 0.8167], ["O", 0.3011, 0.3293, 0.7826], ["O", 0.3656, 0.408, 0.6977], ["O", 0.1305, 0.0123, 0.7807], ["O", 0.6791, 0.9621, 0.6898], ["O", 0.6813, 0.7345, 0.8564], ["O", 0.8813, 0.0333, 0.8469], ["Ta", 0.6506, 0.1991, 0.8808], ["Al", 0.2281, 0.7478, 0.8969], ["O", 0.9619, 0.9679, 0.6406], ["Ta", 0.2068, 0.5246, 0.8522], ["O", 0.197, 0.5705, 0.9062], ["O", 0.4356, 0.689, 0.6915], ["Al", 0.0168, 0.6824, 0.9483], ["O", 0.344, 0.166, 0.9657], ["Al", 0.8197, 0.0682, 0.813], ["Al", 0.8518, 0.5163, 0.6651], ["O", 0.9476, 0.9157, 0.8924], ["O", 0.1648, 0.8766, 0.6433], ["O", 0.7143, 0.7167, 0.7374], ["Al", 0.1008, 0.9104, 0.8983], ["Al", 0.7424, 0.7279, 0.7773], ["Al", 0.5533, 0.902, 0.7776], ["O", 0.6767, 0.9498, 0.7477], ["O", 0.6724, 0.3683, 0.6412], ["O", 0.8617, 0.2408, 0.8333], ["O", 0.7294, 0.8598, 0.8006], ["Al", 0.9936, 0.8394, 0.6664], ["O", 0.1013, 0.6798, 0.7927], ["Al", 0.8669, 0.87, 0.8586], ["O", 0.3768, 0.4681, 0.9114], ["O", 0.0726, 0.5654, 0.7468], ["Al", 0.6651, 0.242, 0.7883], ["O", 0.378, 0.8329, 0.7608], ["O", 0.1913, 0.3344, 0.9596], ["O", 0.8662, 0.3821, 0.6888], ["Al", 0.9947, 0.4317, 0.7193], ["O", 0.5424, 0.7649, 0.9109], ["O", 0.6666, 0.5617, 0.9094], ["O", 0.1631, 0.3674, 0.6417], ["Al", 0.8298, 0.9982, 0.6624], ["O", 0.3139, 0.5429, 0.7492], ["O", 0.5362, 0.2747, 0.8024], ["Al", 0.8555, 0.1092, 0.7517], ["O", 0.2302, 0.9055, 0.8759], ["O", 0.8427, 0.6599, 0.963], ["O", 0.9582, 0.1391, 0.7852], ["Al", 0.5615, 0.6907, 0.8241], ["O", 0.4792, 0.2225, 0.6925], ["Al", 0.4909, 0.8362, 0.9418], ["O", 0.955, 0.681, 0.6897], ["O", 0.3704, 0.8767, 0.9205], ["Al", 0.3107, 0.0419, 0.6734], ["O", 0.5223, 0.512, 0.9646], ["Ta", 0.2603, 0.6457, 0.7751], ["Ta", 0.0959, 0.8555, 0.8037], ["Al", 0.9753, 0.3181, 0.6649], ["O", 0.4575, 0.7495, 0.8022], ["O", 0.3776, 0.9286, 0.6875], ["O", 0.665, 0.8627, 0.6405], ["O", 0.8294, 0.8324, 0.6872], ["Al", 0.5214, 0.3578, 0.6633], ["O", 0.9108, 0.2754, 0.7387], ["Al", 0.3863, 0.0463, 0.9344], ["O", 0.2251, 0.0585, 0.9205], ["O", 0.2147, 0.5195, 0.8108], ["O", 0.0096, 0.5259, 0.9634], ["O", 0.9193, 0.0082, 0.7315], ["Al", 0.8697, 0.4103, 0.8337], ["O", 0.7262, 0.37, 0.8591], ["Al", 0.2659, 0.5066, 0.9334], ["O", 0.5038, 0.9963, 0.6387], ["Ta", 0.6177, 0.342, 0.7239], ["O", 0.5019, 0.3924, 0.7466], ["O", 0.3644, 0.1821, 0.6434], ["O", 0.4245, 0.5643, 0.8525], ["O", 0.3545, 0.6828, 0.6414], ["O", 0.8635, 0.6688, 0.6404], ["Al", 0.7424, 0.8789, 0.7188], ["O", 0.0603, 0.7341, 0.9124], ["Al", 0.8007, 0.6581, 0.7101], ["O", 0.3443, 0.6602, 0.9617], ["Al", 0.6665, 0.5126, 0.9459], ["O", 0.6667, 0.0762, 0.7954], ["O", 0.8314, 0.4171, 0.795], ["Al", 0.3536, 0.9138, 0.8499], ["O", 0.8115, 0.1853, 0.8926], ["Ta", 0.4947, 0.8684, 0.6704], ["O", 0.674, 0.3664, 0.9631], ["O", 0.6433, 0.8572, 0.9638], ["Al", 0.4834, 0.3893, 0.7894], ["Al", 0.936, 0.2001, 0.865], ["O", 0.1399, 0.0069, 0.6885], ["O", 0.592, 0.5788, 0.797], ["Al", 0.0663, 0.1037, 0.7074], ["Al", 0.1878, 0.1537, 0.9473], ["O", 0.9021, 0.7182, 0.779], ["O", 0.8435, 0.1665, 0.6403], ["O", 0.5324, 0.1804, 0.9126], ["O", 0.9756, 0.4768, 0.641], ["O", 0.9803, 0.8366, 0.8353], ["Ta", 0.313, 0.51, 0.673], ["O", 0.3135, 0.7375, 0.8617], ["O", 0.9776, 0.1592, 0.6818], ["O", 0.799, 0.5144, 0.737], ["O", 0.0227, 0.0332, 0.9641], ["O", 0.6753, 0.4937, 0.6879], ["Al", 0.1348, 0.1737, 0.7746], ["Al", 0.933, 0.5696, 0.7699], ["O", 0.033, 0.5323, 0.85], ["O", 0.4701, 0.4796, 0.6433], ["O", 0.1742, 0.222, 0.7356], ["O", 0.5346, 0.0448, 0.8565], ["Ta", 0.5393, 0.6144, 0.8911], ["Al", 0.3312, 0.3929, 0.7398], ["O", 0.1184, 0.3313, 0.8663], ["O", 0.1601, 0.8342, 0.966], ["O", 0.4889, 0.9979, 0.964]]}, "structure_after_r2scan": {"lattice_angstrom": [[9.228, 5.328, 0.0], [-9.228, 5.328, 0.0], [0.0, 0.0, 45.279]], "sites_fractional": [["Si", 0.9949, 0.4948, 0.605], ["Si", 0.1647, 0.838, 0.6071], ["Si", 0.9909, 0.9911, 0.6053], ["Si", 0.1633, 0.3347, 0.6054], ["Si", 0.3336, 0.6678, 0.6051], ["Si", 0.3343, 0.1647, 0.6065], ["Si", 0.4931, 0.4952, 0.6065], ["Si", 0.6632, 0.8341, 0.6046], ["Si", 0.4993, 0.9981, 0.6038], ["Si", 0.6662, 0.3358, 0.6048], ["Si", 0.8357, 0.664, 0.6049], ["Si", 0.8318, 0.1641, 0.604], ["C", 0.1643, 0.6673, 0.5936], ["C", 0.332, 0.9994, 0.5916], ["C", 0.1639, 0.1642, 0.5941], ["C", 0.3313, 0.4995, 0.5916], ["C", 0.4974, 0.8312, 0.5901], ["C", 0.4971, 0.3322, 0.5917], ["C", 0.664, 0.6638, 0.5935], ["C", 0.8304, 0.9979, 0.5902], ["C", 0.6658, 0.1677, 0.5916], ["C", 0.8319, 0.498, 0.5903], ["C", 0.999, 0.8318, 0.5907], ["C", 0.9983, 0.3314, 0.5905], ["Si", 0.1661, 0.6672, 0.5505], ["Si", 0.3326, 0.9997, 0.5499], ["Si", 0.1661, 0.166, 0.5506], ["Si", 0.3332, 0.5, 0.5498], ["Si", 0.4994, 0.8327, 0.5492], ["Si", 0.4994, 0.3331, 0.5499], ["Si", 0.6659, 0.6658, 0.5504], ["Si", 0.8329, 0.9995, 0.5493], ["Si", 0.6667, 0.1672, 0.5497], ["Si", 0.8332, 0.4996, 0.5493], ["Si", 0.0001, 0.833, 0.5496], ["Si", 0.9997, 0.333, 0.5494], ["C", 0.1667, 0.5, 0.5358], ["C", 0.3333, 0.8333, 0.5358], ["C", 0.1667, 1.0, 0.5358], ["C", 0.3333, 0.3333, 0.5358], ["C", 0.5, 0.6667, 0.5358], ["C", 0.5, 0.1667, 0.5358], ["C", 0.6667, 0.5, 0.5358], ["C", 0.8333, 0.8333, 0.5358], ["C", 0.6667, 1.0, 0.5358], ["C", 0.8333, 0.3333, 0.5358], ["C", 0.0, 0.6667, 0.5358], ["C", 0.0, 0.1667, 0.5358], ["Si", 0.1667, 0.5, 0.494], ["Si", 0.3333, 0.8333, 0.494], ["Si", 0.1667, 1.0, 0.494], ["Si", 0.3333, 0.3333, 0.494], ["Si", 0.5, 0.6667, 0.494], ["Si", 0.5, 0.1667, 0.494], ["Si", 0.6667, 0.5, 0.494], ["Si", 0.8333, 0.8333, 0.494], ["Si", 0.6667, 1.0, 0.494], ["Si", 0.8333, 0.3333, 0.494], ["Si", 0.0, 0.6667, 0.494], ["Si", 0.0, 0.1667, 0.494], ["C", 0.1667, 0.6667, 0.4801], ["C", 0.3333, 0.0, 0.4801], ["C", 0.1667, 0.1667, 0.4801], ["C", 0.3333, 0.5, 0.4801], ["C", 0.5, 0.8333, 0.4801], ["C", 0.5, 0.3333, 0.4801], ["C", 0.6667, 0.6667, 0.4801], ["C", 0.8333, 0.0, 0.4801], ["C", 0.6667, 0.1667, 0.4801], ["C", 0.8333, 0.5, 0.4801], ["C", 0.0, 0.8333, 0.4801], ["C", 0.0, 0.3333, 0.4801], ["Si", 0.1667, 0.6667, 0.4384], ["Si", 0.3333, 0.0, 0.4384], ["Si", 0.1667, 0.1667, 0.4384], ["Si", 0.3333, 0.5, 0.4384], ["Si", 0.5, 0.8333, 0.4384], ["Si", 0.5, 0.3333, 0.4384], ["Si", 0.6667, 0.6667, 0.4384], ["Si", 0.8333, 0.0, 0.4384], ["Si", 0.6667, 0.1667, 0.4384], ["Si", 0.8333, 0.5, 0.4384], ["Si", 0.0, 0.8333, 0.4384], ["Si", 0.0, 0.3333, 0.4384], ["C", 1.0, 0.5, 0.4246], ["C", 0.1667, 0.8333, 0.4246], ["C", 0.0, 0.0, 0.4246], ["C", 0.1667, 0.3333, 0.4246], ["C", 0.3333, 0.6667, 0.4246], ["C", 0.3333, 0.1667, 0.4246], ["C", 0.5, 0.5, 0.4246], ["C", 0.6667, 0.8333, 0.4246], ["C", 0.5, 1.0, 0.4246], ["C", 0.6667, 0.3333, 0.4246], ["C", 0.8333, 0.6667, 0.4246], ["C", 0.8333, 0.1667, 0.4246], ["Si", 1.0, 0.5, 0.3828], ["Si", 0.1667, 0.8333, 0.3828], ["Si", 0.0, 0.0, 0.3828], ["Si", 0.1667, 0.3333, 0.3828], ["Si", 0.3333, 0.6667, 0.3828], ["Si", 0.3333, 0.1667, 0.3828], ["Si", 0.5, 0.5, 0.3828], ["Si", 0.6667, 0.8333, 0.3828], ["Si", 0.5, 1.0, 0.3828], ["Si", 0.6667, 0.3333, 0.3828], ["Si", 0.8333, 0.6667, 0.3828], ["Si", 0.8333, 0.1667, 0.3828], ["C", 0.1667, 0.6667, 0.3689], ["C", 0.3333, 0.0, 0.3689], ["C", 0.1667, 0.1667, 0.3689], ["C", 0.3333, 0.5, 0.3689], ["C", 0.5, 0.8333, 0.3689], ["C", 0.5, 0.3333, 0.3689], ["C", 0.6667, 0.6667, 0.3689], ["C", 0.8333, 0.0, 0.3689], ["C", 0.6667, 0.1667, 0.3689], ["C", 0.8333, 0.5, 0.3689], ["C", 0.0, 0.8333, 0.3689], ["C", 0.0, 0.3333, 0.3689], ["H", 0.1667, 0.6667, 0.3452], ["H", 0.3333, 0.0, 0.3452], ["H", 0.1667, 0.1667, 0.3452], ["H", 0.3333, 0.5, 0.3452], ["H", 0.5, 0.8333, 0.3452], ["H", 0.5, 0.3333, 0.3452], ["H", 0.6667, 0.6667, 0.3452], ["H", 0.8333, 0.0, 0.3452], ["H", 0.6667, 0.1667, 0.3452], ["H", 0.8333, 0.5, 0.3452], ["H", 0.0, 0.8333, 0.3452], ["H", 0.0, 0.3333, 0.3452], ["Si", 0.0015, 0.5042, 0.9994], ["Si", 0.1681, 0.8342, 0.0011], ["Si", 0.0051, 0.0035, 0.9992], ["Si", 0.1736, 0.3315, 0.998], ["Si", 0.3339, 0.6629, 0.9992], ["Si", 0.3402, 0.1678, 0.0015], ["Si", 0.5047, 0.5015, 0.9998], ["Si", 0.6613, 0.8352, 0.998], ["Si", 0.496, 0.996, 0.9997], ["Si", 0.6696, 0.3399, 0.9986], ["Si", 0.8351, 0.6675, 0.0001], ["Si", 0.8339, 0.1661, 0.0059], ["C", 0.1697, 0.6661, 0.014], ["C", 0.3349, 0.0, 0.0148], ["C", 0.1709, 0.1685, 0.014], ["C", 0.3344, 0.498, 0.013], ["C", 0.497, 0.8315, 0.0141], ["C", 0.5037, 0.335, 0.0146], ["C", 0.6697, 0.6715, 0.0131], ["C", 0.834, 0.9991, 0.0129], ["C", 0.6666, 0.1677, 0.0121], ["C", 0.8355, 0.5013, 0.0144], ["C", 0.9999, 0.8349, 0.0138], ["C", 0.0041, 0.3343, 0.0114], ["Si", 0.1675, 0.6669, 0.0554], ["Si", 0.3333, 0.9993, 0.0559], ["Si", 0.168, 0.1675, 0.0555], ["Si", 0.3335, 0.4992, 0.055], ["Si", 0.4983, 0.8321, 0.0553], ["Si", 0.5009, 0.3342, 0.0556], ["Si", 0.6672, 0.6677, 0.055], ["Si", 0.8331, 0.9988, 0.0557], ["Si", 0.6659, 0.1669, 0.0556], ["Si", 0.8335, 0.5007, 0.0555], ["Si", 0.9996, 0.8334, 0.0554], ["Si", 0.0014, 0.334, 0.0556], ["C", 0.1667, 0.5, 0.0694], ["C", 0.3333, 0.8333, 0.0694], ["C", 0.1667, 1.0, 0.0694], ["C", 0.3333, 0.3333, 0.0694], ["C", 0.5, 0.6667, 0.0694], ["C", 0.5, 0.1667, 0.0694], ["C", 0.6667, 0.5, 0.0694], ["C", 0.8333, 0.8333, 0.0694], ["C", 0.6667, 1.0, 0.0694], ["C", 0.8333, 0.3333, 0.0694], ["C", 0.0, 0.6667, 0.0694], ["C", 0.0, 0.1667, 0.0694], ["Si", 0.1667, 0.5, 0.1112], ["Si", 0.3333, 0.8333, 0.1112], ["Si", 0.1667, 1.0, 0.1112], ["Si", 0.3333, 0.3333, 0.1112], ["Si", 0.5, 0.6667, 0.1112], ["Si", 0.5, 0.1667, 0.1112], ["Si", 0.6667, 0.5, 0.1112], ["Si", 0.8333, 0.8333, 0.1112], ["Si", 0.6667, 1.0, 0.1112], ["Si", 0.8333, 0.3333, 0.1112], ["Si", 0.0, 0.6667, 0.1112], ["Si", 0.0, 0.1667, 0.1112], ["C", 0.1667, 0.6667, 0.1251], ["C", 0.3333, 0.0, 0.1251], ["C", 0.1667, 0.1667, 0.1251], ["C", 0.3333, 0.5, 0.1251], ["C", 0.5, 0.8333, 0.1251], ["C", 0.5, 0.3333, 0.1251], ["C", 0.6667, 0.6667, 0.1251], ["C", 0.8333, 0.0, 0.1251], ["C", 0.6667, 0.1667, 0.1251], ["C", 0.8333, 0.5, 0.1251], ["C", 0.0, 0.8333, 0.1251], ["C", 0.0, 0.3333, 0.1251], ["Si", 0.1667, 0.6667, 0.1668], ["Si", 0.3333, 0.0, 0.1668], ["Si", 0.1667, 0.1667, 0.1668], ["Si", 0.3333, 0.5, 0.1668], ["Si", 0.5, 0.8333, 0.1668], ["Si", 0.5, 0.3333, 0.1668], ["Si", 0.6667, 0.6667, 0.1668], ["Si", 0.8333, 0.0, 0.1668], ["Si", 0.6667, 0.1667, 0.1668], ["Si", 0.8333, 0.5, 0.1668], ["Si", 0.0, 0.8333, 0.1668], ["Si", 0.0, 0.3333, 0.1668], ["C", 1.0, 0.5, 0.1806], ["C", 0.1667, 0.8333, 0.1806], ["C", 0.0, 0.0, 0.1806], ["C", 0.1667, 0.3333, 0.1806], ["C", 0.3333, 0.6667, 0.1806], ["C", 0.3333, 0.1667, 0.1806], ["C", 0.5, 0.5, 0.1806], ["C", 0.6667, 0.8333, 0.1806], ["C", 0.5, 1.0, 0.1806], ["C", 0.6667, 0.3333, 0.1806], ["C", 0.8333, 0.6667, 0.1806], ["C", 0.8333, 0.1667, 0.1806], ["Si", 1.0, 0.5, 0.2224], ["Si", 0.1667, 0.8333, 0.2224], ["Si", 0.0, 0.0, 0.2224], ["Si", 0.1667, 0.3333, 0.2224], ["Si", 0.3333, 0.6667, 0.2224], ["Si", 0.3333, 0.1667, 0.2224], ["Si", 0.5, 0.5, 0.2224], ["Si", 0.6667, 0.8333, 0.2224], ["Si", 0.5, 1.0, 0.2224], ["Si", 0.6667, 0.3333, 0.2224], ["Si", 0.8333, 0.6667, 0.2224], ["Si", 0.8333, 0.1667, 0.2224], ["C", 0.1667, 0.6667, 0.2364], ["C", 0.3333, 0.0, 0.2364], ["C", 0.1667, 0.1667, 0.2364], ["C", 0.3333, 0.5, 0.2364], ["C", 0.5, 0.8333, 0.2364], ["C", 0.5, 0.3333, 0.2364], ["C", 0.6667, 0.6667, 0.2364], ["C", 0.8333, 0.0, 0.2364], ["C", 0.6667, 0.1667, 0.2364], ["C", 0.8333, 0.5, 0.2364], ["C", 0.0, 0.8333, 0.2364], ["C", 0.0, 0.3333, 0.2364], ["H", 0.1667, 0.6667, 0.26], ["H", 0.3333, 0.0, 0.26], ["H", 0.1667, 0.1667, 0.26], ["H", 0.3333, 0.5, 0.26], ["H", 0.5, 0.8333, 0.26], ["H", 0.5, 0.3333, 0.26], ["H", 0.6667, 0.6667, 0.26], ["H", 0.8333, 0.0, 0.26], ["H", 0.6667, 0.1667, 0.26], ["H", 0.8333, 0.5, 0.26], ["H", 0.0, 0.8333, 0.26], ["H", 0.0, 0.3333, 0.26], ["O", 0.1266, 0.4406, 0.6912], ["O", 0.6123, 0.1884, 0.7487], ["O", 0.2695, 0.8977, 0.8162], ["O", 0.2842, 0.2953, 0.7829], ["O", 0.3558, 0.3879, 0.6978], ["O", 0.1088, 0.977, 0.7804], ["O", 0.6751, 0.948, 0.6898], ["O", 0.6688, 0.7074, 0.8566], ["O", 0.8705, 0.0032, 0.8458], ["Ta", 0.6389, 0.1669, 0.88], ["Al", 0.2189, 0.726, 0.8973], ["O", 0.9538, 0.954, 0.6406], ["Ta", 0.1911, 0.4956, 0.8514], ["O", 0.1859, 0.5514, 0.9084], ["O", 0.4351, 0.6747, 0.6919], ["Al", 0.0131, 0.6728, 0.9484], ["O", 0.3408, 0.1605, 0.9655], ["Al", 0.8039, 0.0354, 0.8123], ["Al", 0.8449, 0.4983, 0.6647], ["O", 0.9406, 0.8973, 0.892], ["O", 0.162, 0.8668, 0.6432], ["O", 0.7048, 0.6913, 0.7374], ["Al", 0.0953, 0.8942, 0.8978], ["Al", 0.7265, 0.6958, 0.7774], ["Al", 0.5359, 0.8716, 0.7766], ["O", 0.6615, 0.919, 0.7472], ["O", 0.6682, 0.3589, 0.6411], ["O", 0.8435, 0.2072, 0.8332], ["O", 0.7149, 0.8272, 0.8007], ["Al", 0.9826, 0.8195, 0.6664], ["O", 0.0848, 0.6462, 0.793], ["Al", 0.8556, 0.8416, 0.8587], ["O", 0.3635, 0.4416, 0.9115], ["O", 0.0588, 0.5373, 0.7467], ["Al", 0.647, 0.2094, 0.7878], ["O", 0.361, 0.8033, 0.7603], ["O", 0.1885, 0.3267, 0.9603], ["O", 0.8601, 0.3623, 0.6878], ["Al", 0.9816, 0.406, 0.719], ["O", 0.5282, 0.7376, 0.9113], ["O", 0.6577, 0.5413, 0.9091], ["O", 0.158, 0.3575, 0.6417], ["Al", 0.8242, 0.9892, 0.662], ["O", 0.3006, 0.5134, 0.7494], ["O", 0.5185, 0.2412, 0.8023], ["Al", 0.8389, 0.0819, 0.751], ["O", 0.2249, 0.8875, 0.876], ["O", 0.8395, 0.6529, 0.9628], ["O", 0.9414, 0.1085, 0.7843], ["Al", 0.5482, 0.6622, 0.8238], ["O", 0.4701, 0.2037, 0.692], ["Al", 0.4857, 0.8206, 0.9417], ["O", 0.9464, 0.6598, 0.6895], ["O", 0.3632, 0.8572, 0.9205], ["Al", 0.2987, 0.0202, 0.6721], ["O", 0.5215, 0.507, 0.9645], ["Ta", 0.2454, 0.6163, 0.7749], ["Ta", 0.0784, 0.8223, 0.8037], ["Al", 0.9754, 0.3071, 0.6642], ["O", 0.4427, 0.7201, 0.8017], ["O", 0.3685, 0.91, 0.6874], ["O", 0.6608, 0.8556, 0.6404], ["O", 0.8179, 0.8073, 0.6871], ["Al", 0.5137, 0.3418, 0.6632], ["O", 0.8956, 0.2486, 0.738], ["Al", 0.3799, 0.028, 0.9339], ["O", 0.219, 0.0422, 0.9206], ["O", 0.2002, 0.4879, 0.8105], ["O", 0.0073, 0.5191, 0.964], ["O", 0.9066, 0.9856, 0.7304], ["Al", 0.8532, 0.3777, 0.8332], ["O", 0.7097, 0.3375, 0.8585], ["Al", 0.2627, 0.4923, 0.9343], ["O", 0.4988, 0.9873, 0.6393], ["Ta", 0.6051, 0.3167, 0.7238], ["O", 0.4892, 0.3665, 0.747], ["O", 0.3581, 0.1705, 0.6432], ["O", 0.4111, 0.5388, 0.8524], ["O", 0.3524, 0.6732, 0.6417], ["O", 0.8613, 0.658, 0.6403], ["Al", 0.7307, 0.8522, 0.7181], ["O", 0.0528, 0.7178, 0.9123], ["Al", 0.7917, 0.6344, 0.7101], ["O", 0.343, 0.6506, 0.9622], ["Al", 0.6633, 0.5027, 0.9459], ["O", 0.6517, 0.045, 0.7944], ["O", 0.8143, 0.3829, 0.7946], ["Al", 0.3399, 0.8854, 0.8493], ["O", 0.7985, 0.1519, 0.8922], ["Ta", 0.4894, 0.8546, 0.6704], ["O", 0.6715, 0.3583, 0.9633], ["O", 0.6417, 0.8519, 0.9635], ["Al", 0.4666, 0.3571, 0.7896], ["Al", 0.9223, 0.1682, 0.8643], ["O", 0.1291, 0.9857, 0.6881], ["O", 0.5757, 0.5471, 0.7972], ["Al", 0.0553, 0.0817, 0.7069], ["Al", 0.1857, 0.1438, 0.9469], ["O", 0.8844, 0.6834, 0.7797], ["O", 0.8421, 0.1576, 0.6401], ["O", 0.526, 0.1584, 0.912], ["O", 0.9719, 0.4667, 0.6407], ["O", 0.968, 0.8037, 0.8361], ["Ta", 0.3094, 0.4962, 0.6735], ["O", 0.2941, 0.7075, 0.8616], ["O", 0.9739, 0.1451, 0.6815], ["O", 0.788, 0.487, 0.7368], ["O", 0.0212, 0.0276, 0.9641], ["O", 0.665, 0.4727, 0.6883], ["Al", 0.1181, 0.1409, 0.7741], ["Al", 0.9176, 0.5372, 0.7699], ["O", 0.0161, 0.4999, 0.8496], ["O", 0.4645, 0.4676, 0.6435], ["O", 0.1632, 0.1943, 0.7354], ["O", 0.5223, 0.0107, 0.856], ["Ta", 0.526, 0.5885, 0.891], ["Al", 0.3185, 0.3648, 0.74], ["O", 0.1039, 0.3029, 0.866], ["O", 0.1563, 0.8266, 0.9657], ["O", 0.4817, 0.9866, 0.9638]]}, "definitions": "The barrier for holes is the channel's valence edge less the insulator's, and that for electrons is the insulator's conduction edge less the channel's. By our own rule, the glass's valence edge passes over one filled level for every 20 anions, which in oxides usually puts it 0.2 to 0.7 eV under the highest, and with nitrogen can put it further. Its conduction edge passes over up to as many empty levels that are spread over fewer than ten atoms.", "run_times": ["r²SCAN and HSE06 on the channel's crystal (8 atoms): 8 s on 16 vCPUs (Intel Xeon).", "melt, quench and vibrations of the glass with PET-MAD, 6 runs (119 atoms): 1,177 to 2,408 s each on 4 vCPUs (AMD EPYC, Intel Xeon).", "r²SCAN relaxation of the glass in the DFT code, 6 runs (119 atoms): 113 to 443 s each on 16 vCPUs (AMD EPYC, Intel Xeon).", "levels of the glass in the DFT code, once with HSE06 and twice with dielectric-dependent PBE0, 6 runs (119 atoms): 193 to 352 s each on 16 vCPUs (AMD EPYC, Intel Xeon).", "melt and quench of the insulator on the channel with PET-MAD, 10 runs (288 atoms): 744 to 1,725 s each on 16 vCPUs (AMD EPYC, Intel Xeon).", "r²SCAN relaxation of the stack in the DFT code, 10 runs (384 atoms): 143 to 605 s each on 16 vCPUs (AMD EPYC, Intel Xeon)."]}